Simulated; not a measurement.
{"formula": "RhPt2B", "space_group": "Pmmn", "property": "Bader charges", "method": {"name": "r²SCAN, with Bader's analysis of the density", "program": "our DFT code", "known_error": "In our tests on over 100 crystals, our DFT code's and VASP's mean charges of an element differed by 0.01 e in the median, and by about 0.3 e at most, in perchlorates, where our DFT code's match a calculation with all the electrons."}, "notes": ["A Bader charge is not an oxidation state: in a salt it's usually smaller, and in an alloy it also counts how the atoms share the space.", "Our own script averages the atoms' charges, and gives any maximum of the density on a bond between two like atoms of a non-metal or metalloid to those atoms.", "Electrons between the atoms, as in an electride, count as an atom's unless the density has a maximum there.", "The values leave out spin–orbit coupling."], "values": {"mean_charges_e": {"Rh": -0.01, "Pt": -0.23, "B": 0.47}, "mean_basin_volumes_Å3": {"Rh": 14.2, "Pt": 16.2, "B": 5.6}}, "structure": {"origin_choice": 2, "cell": {"a": 2.791, "b": 7.785, "c": 4.81}, "sites": [["Rh", "2a", 0.25, 0.25, 0.2368], ["Pt", "4e", 0.25, 0.0676, 0.7328], ["B", "2b", 0.25, 0.75, 0.086]], "relaxed_in": "r²SCAN", "starting_structure": "a calculated one from the Alexandria database"}, "ground_state": {"method": "r²SCAN", "program": "our DFT code", "energy_above_hull_meV_per_atom": 73, "magnetic_order": "none"}, "run_times": {"this_property": ["Our DFT code, r²SCAN single point with Bader charges (8 atoms, 840 k-points): 23 s on 4 vCPUs (AMD EPYC)."]}}